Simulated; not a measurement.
{"formula": "HgIn4As4Se", "space_group": "R3m", "property": "point defect", "of": {"defect": "O on As's site", "site": ["As", "3a", 0, 0, 0.0483]}, "method": {"name": "HSE06 supercell at one k-point, with the atoms held where r²SCAN+rVV10 left them after a search in PBEsol, and corrected for its size", "program": "VASP 6.6.1, with our DFT code for the band gap and the permittivities, and pydefect 0.10.1 for the correction", "known_error": "Twenty donors' levels were 0.13 eV from measured ones on average, but the eight deeper than 0.1 eV were 0.3 off and the worst 1.2; those tests had no host whose gap r²SCAN closes."}, "notes": ["A shallow level's depth isn't the hybrid's own, since the model takes its mass and permittivity from the study in r²SCAN."], "caution": "Some of these results are doubtful; see the notes after them.", "values": {"host_band_gap_eV": 0.3, "stable_charges": [1, 0], "transition_levels": [{"charges": "+1/0", "above_valence_band_eV": 0.3, "below_conduction_band_eV": 0.0, "kind": "shallow donor"}]}, "structure": {"cell": {"a": 4.304, "c": 52.931}, "sites": [["Hg", "3a", 0, 0, 0], ["In", "3a", 0, 0, 0.1972], ["In", "3a", 0, 0, 0.3978], ["In", "3a", 0, 0, 0.5965], ["In", "3a", 0, 0, 0.7975], ["As", "3a", 0, 0, 0.0483], ["As", "3a", 0, 0, 0.2471], ["As", "3a", 0, 0, 0.4477], ["As", "3a", 0, 0, 0.8474], ["Se", "3a", 0, 0, 0.6458]], "relaxed_in": "r²SCAN+rVV10", "starting_structure": "a calculated one, made by putting other elements into a structure from the Materials Project or the Crystallography Open Database and relaxing it with the learned potential PET-OMat"}, "ground_state": {"method": "r²SCAN+rVV10", "program": "our DFT code", "energy_above_hull_meV_per_atom": 10, "magnetic_order": "none"}, "notes_on_the_results": {"notes": ["Charges from +1 to −1 were calculated, in a supercell of 70 atoms whose images lie 11.4 Å apart. There, at one mean-value k-point, away from Γ, VASP relaxed 13 defect structures with PBEsol, and then, with r²SCAN+rVV10, the best at each charge that the defect held. A relaxation stops, often at its first step in the second functional, once it is predicted to gain under 4 meV more in the first or 8 meV in the second, and that gain is counted. One that runs out of steps may have up to 50 meV left. The size correction (after Kumagai and Oba) uses a static permittivity of 14.5 to 15.3 by axis, from our DFT code's perturbation theory with r²SCAN. That functional gives this crystal next to no gap, so the permittivity is a rough one, from a coarse k-mesh that avoids the points of high symmetry. Of three sites it is on the one that is lowest at a charge of +1, by 0.14 and 0.21 eV in PBEsol. Its other charges were started only there, and on another site its levels may differ. Of the four sites that As has, only three were calculated.", "VASP then ran HSE06 on two of the defect's structures and on the perfect cell, with the atoms held. Those are the states that were stable in r²SCAN or might become so, and the hybrid hasn't tested any other charge. The valence-band top is the perfect cell's highest level, moved by r²SCAN's step from its k-point to the true top, and the gap of 0.3 eV is HSE06's by our DFT code. Spin–orbit coupling is left out, and may narrow that gap by up to a few tenths of an eV.", "As the Fermi level rises through the gap, the defect's charge goes from +1 to 0. (+1/0) is shallow: no deeper state of its electron was found, and a hydrogen-like model with a calculated band mass of 0.049 free-electron masses binds it by under 0.01 eV. No negative state was found to be stable in the gap.", "Counting from the valence-band top, the study from r²SCAN+rVV10's energies, in the same gap, has (+1/0) shallow, under 0.01 eV from the conduction-band bottom by a hydrogen-like model.", "At a charge of +1, it has 3 In at 2.19 Å, where As had 1 Hg at 2.56 Å and 3 In at 2.63 Å (of which 1 Hg is now 3.91 Å away), and lies 0.5 Å off the site, and one Hg atom has moved 0.8 Å away from the defect's site.", "With so narrow a gap in r²SCAN the bands are far from parabolic, so the band mass is rough, and so is a shallow level's depth. Only the nearest neighbours are listed, so longer bonds may be left out.", "In r²SCAN+rVV10 the crystal's bands meet or nearly do, so its step to the valence-band top is rough.", "The remaining notes are on the crystal's structure and ground state.", "The ground state's bands, in r²SCAN+rVV10, touch or overlap only slightly, and that functional can close a real gap."]}, "run_times": {"this_property": ["Our DFT code, r²SCAN single point, 2 runs (10 atoms): 14 s (49 k-points) and 35 s (361 k-points) on 4 vCPUs (AMD EPYC).", "Our DFT code, r²SCAN single point with band energies, 2 runs (10 atoms, 196 k-points): 16 s (bands at 88 k-points) and 42 s (bands at 280 k-points) on 16 vCPUs (AMD EPYC).", "Our DFT code, r²SCAN single point with band energies (10 atoms, 196 k-points, bands at 3 k-points): 23 s on 4 vCPUs (AMD EPYC).", "Our DFT code, HSE06 single point (10 atoms, 64 k-points): 71 s on 16 vCPUs (AMD EPYC).", "Our DFT code, HSE06 single point with band energies, 2 runs (10 atoms, 64 k-points, bands at 3 k-points): 86 s to 1.9 min each on 16 vCPUs (AMD EPYC).", "Our DFT code, r²SCAN single point with band energies (10 atoms, 100 k-points, bands at 4 k-points): 10 s on 4 vCPUs (AMD EPYC).", "Our DFT code, r²SCAN DFPT permittivity and Born charges with their ground state (10 atoms, 25 k-points): 10 min on 4 vCPUs (Intel Xeon Platinum 8488C).", "Our DFT code, r²SCAN DFPT Γ-point phonons with their ground state (10 atoms, 25 k-points): 34 min on 4 vCPUs (AMD EPYC).", "pydefect, finite-size charge corrections, 14 runs: 2 to 4 s each on 4 vCPUs, summing to 40 s.", "Its runs, timed or not, include those on the perfect crystal, and the semilocal search for the defect's structures."]}}